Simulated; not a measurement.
{"material": "amorphous SiO₂/largely crystalline HfO₂ with an oxide layer of 75% Ti and 25% Y", "family": "dipole layers between amorphous silica and largely crystalline hafnia", "design": {"dopant": "Ti", "codopant": "Y", "share": 25}, "added_cations_1e14_per_cm2": {"Ti": 5.44, "Y": 1.81}, "method": "Learned potentials made this structure. NEP89 quenched the two films, and PET-MAD relaxed them, and then, with every mass set to 25 u, melted the middle of the stack at 5000 K, held it at 3200 K for 4.5 ps, cooled it to 1400 K in 9 ps and then to 100 K, and relaxed it. r²SCAN at 500 eV (PAW, Γ point, dipole correction) then relaxed it for up to 12 steps, towards 0.12 eV/Å. Atoms tagged 0 stayed where the potentials put them, and those tagged 2 moved as one body. The undoped stacks' and crystalline oxides' values were calculated beforehand in the DFT code, with the same PAW files. A threshold shift is the vacuum step of a blank, which is the same stack with a layer of HfO₂, less this stack's.", "check_against_measurements": "This method missed its check: for six elements, differences between mean shifts were 0.32 V off, where 0.25 was allowed and predicting no change gives 0.44. That supports a large change's direction, and not its size. The other quantities are unchecked. Measured with Ti alone, in other stacks: about +0.25 V for 1 nm of its oxide (Maeng et al., Applied Physics Letters 96, 082905, 2010). Measured with Y alone, in other stacks: −0.14 V for 0.1 nm of its oxide, and −0.22 V for 0.7 nm (Zheng et al., IEEE Transactions on Electron Devices, 2022).", "limits": "There is no silicon channel, gate metal or fixed charge, and the layer was put at the interface by hand. The potentials have no explicit long-range electrostatics. PET-MAD's energies favour large dipoles more than r²SCAN's do, so it probably exaggerates differences between layers. The slab's free faces can set its gap. The melt's height is fixed by an assumed volume for each oxide, which the added thickness mostly repeats.", "note": "This is one small glass. Its step scatters from glass to glass by 0.6 to 1.2 V, depending on the layer, so only the mean of many is a prediction. A state's shares are as the DFT code divides it among the atoms, and another division would give other shares.", "zero_of_the_shifts": "The blank only adds HfO₂ to HfO₂, which should shift nothing, yet its vacuum step lies 0.26 ± 0.05 V from that of the stack with no layer, for an unknown cause. So the zero of these shifts is unsure by about that much, and those from the blank were mostly more negative than the measured ones. This layer's mean shift is negative from the blank and positive from the stack with no layer, so the calculation doesn't show which way it moves a threshold.", "threshold_shift_of_all_cells_V": {"mean": -0.105, "standard_error": 0.063, "cells": 127, "mean_from_the_stack_with_no_layer": 0.158}, "r2SCAN": {"vacuum_step_hafnia_less_silica_eV": -1.208, "slab_gap_eV": 3.095, "highest_filled_state_shares": {"O": 0.94, "Si": 0.0, "Hf": 0.06, "Y": 0.0, "Ti": 0.0}, "lowest_empty_state_shares": {"O": 0.17, "Si": 0.0, "Hf": 0.01, "Y": 0.01, "Ti": 0.8}, "threshold_shift_V": -0.161, "largest_force_left_eV_per_angstrom": 1.183, "dopants": {"Ti": {"effective_coordination_number": 4.14, "oxygen_bond_angstrom": 1.855, "share_of_its_oxygens_on_Si": 0.52, "share_of_its_oxygens_on_Hf": 0.33}, "Y": {"effective_coordination_number": 5.21, "oxygen_bond_angstrom": 2.286, "share_of_its_oxygens_on_Si": 0.36, "share_of_its_oxygens_on_Hf": 0.73}}, "Si_O_Si_bridges": 40, "oxygens_on_one_Si": 16, "O_O_bonds": 0}, "structure_from_the_learned_potentials": {"cell_angstrom": [10.5, 10.5, 29.0], "elements": "O O Si O O O O Si Si O O Si O O O Si O O Si Si Si O O Si O O O Si O O Si Si O O O O O Si Si O O O Si Si O O Si O O Si O O O O O O O O O Si O Si Si O O O O Si Si O O Si Hf O O O Hf Hf O O O Hf O Hf O Hf Hf O O Hf Hf O O O O Hf O O O O Hf Hf O Hf Hf O O O O O O O O O Hf Hf Hf Hf O O O O O Hf O O Hf O O O O Hf O O O Hf Hf O O O Hf O O O Y O O O O O Ti O O O Ti O O O O O Ti Ti O Y O Ti Ti", "tags": "10001011101011000110110111110011001110110101000100010101111001010000100011221212111121222222212221121212211211221112122212211111111212221122122111111111111111111111111", "positions_angstrom": [[0.431, 3.338, 11.007], [0.514, 7.755, 8.002], [7.578, 5.099, 6.041], [5.448, 2.96, 7.395], [0.739, 1.59, 12.566], [6.96, 9.418, 5.824], [0.235, 5.928, 15.075], [10.176, 2.861, 12.421], [2.919, 0.358, 9.535], [1.35, 4.02, 5.456], [7.726, 9.809, 13.029], [0.034, 3.964, 6.441], [1.6, 1.099, 10.102], [7.102, 2.693, 16.395], [3.249, 5.728, 5.687], [6.077, 6.374, 8.294], [7.47, 6.648, 5.467], [9.667, 6.274, 9.535], [1.593, 2.182, 11.278], [3.808, 7.034, 6.451], [7.421, 3.064, 11.343], [7.999, 4.557, 11.138], [5.039, 7.69, 5.622], [7.33, 9.09, 11.642], [1.647, 6.403, 12.293], [7.822, 9.986, 10.368], [7.503, 2.086, 10.041], [2.678, 6.285, 11.038], [6.71, 7.757, 7.728], [0.316, 5.029, 7.632], [7.877, 0.683, 9.281], [4.118, 8.92, 11.674], [4.504, 6.445, 7.825], [2.979, 3.756, 7.528], [0.136, 3.965, 13.492], [3.555, 8.89, 13.208], [3.124, 2.688, 11.551], [4.164, 3.02, 8.352], [0.391, 4.259, 15.055], [1.127, 8.413, 14.276], [4.05, 3.232, 5.204], [1.852, 6.015, 9.638], [5.555, 2.891, 5.788], [10.457, 0.244, 16.192], [9.461, 0.794, 8.635], [3.743, 1.508, 8.76], [9.966, 0.881, 7.105], [5.732, 8.839, 11.637], [0.534, 10.145, 6.793], [2.902, 4.169, 5.936], [2.411, 9.718, 8.532], [6.422, 6.323, 9.846], [6.595, 4.036, 5.276], [8.579, 2.504, 12.402], [0.008, 2.388, 6.828], [3.084, 9.165, 16.109], [3.171, 6.234, 15.072], [3.789, 5.188, 11.564], [3.482, 7.672, 10.847], [0.559, 6.25, 8.643], [9.084, 4.483, 5.875], [8.308, 3.745, 16.564], [1.488, 8.949, 7.446], [4.609, 3.827, 9.643], [8.576, 0.774, 6.295], [6.12, 1.372, 5.613], [6.996, 5.216, 7.576], [7.029, 0.372, 6.55], [4.365, 3.71, 11.233], [2.605, 8.134, 6.56], [6.599, 0.377, 8.174], [6.583, 7.89, 6.103], [2.014, 2.308, 18.029], [2.918, 9.08, 20.081], [6.485, 5.652, 23.788], [1.566, 0.404, 21.982], [4.494, 3.946, 19.693], [2.677, 9.151, 22.264], [2.997, 2.323, 19.878], [9.343, 3.903, 21.784], [8.657, 3.405, 18.129], [1.699, 5.644, 18.632], [8.235, 0.34, 18.242], [9.786, 3.765, 19.738], [4.043, 2.154, 23.752], [1.773, 9.023, 18.093], [0.09, 0.401, 23.369], [4.096, 0.405, 21.788], [9.291, 2.154, 23.744], [2.68, 2.154, 22.273], [7.927, 5.652, 22.26], [9.29, 5.657, 23.74], [6.486, 9.147, 23.789], [3.7, 2.25, 16.758], [1.234, 2.152, 23.796], [5.341, 0.398, 23.373], [4.093, 3.901, 21.789], [0.253, 9.199, 19.49], [0.151, 9.201, 16.742], [6.812, 3.9, 21.981], [4.297, 7.509, 19.711], [5.34, 7.399, 23.366], [4.616, 3.583, 14.719], [5.341, 3.9, 23.374], [7.929, 2.151, 22.266], [8.182, 5.696, 19.901], [2.964, 5.696, 20.194], [1.563, 3.902, 21.983], [6.125, 3.948, 18.472], [8.218, 7.596, 18.104], [9.34, 7.401, 21.777], [6.813, 0.4, 21.979], [0.338, 7.019, 17.946], [2.969, 7.339, 18.093], [6.951, 2.049, 18.444], [0.088, 3.902, 23.372], [6.946, 9.266, 18.612], [2.677, 5.654, 22.266], [1.232, 5.654, 23.79], [9.344, 0.406, 21.781], [7.192, 8.459, 15.642], [4.091, 7.399, 21.782], [6.486, 2.148, 23.792], [4.264, 0.419, 19.634], [8.229, 2.114, 20.161], [0.348, 2.059, 19.918], [9.687, 0.466, 19.652], [5.441, 5.839, 19.848], [5.461, 2.086, 19.915], [1.139, 0.529, 15.149], [5.694, 0.344, 18.101], [0.088, 7.401, 23.364], [8.246, 9.104, 20.178], [1.56, 7.402, 21.972], [4.043, 9.15, 23.739], [7.927, 9.151, 22.258], [6.759, 5.859, 18.246], [5.483, 9.208, 20.031], [6.811, 7.401, 21.971], [1.235, 9.149, 23.789], [9.571, 7.337, 19.664], [9.292, 9.152, 23.734], [4.041, 5.654, 23.744], [0.252, 5.642, 20.08], [4.729, 7.638, 15.979], [5.832, 3.21, 11.826], [3.731, 10.242, 10.791], [3.25, 4.309, 18.028], [9.652, 3.48, 15.727], [1.817, 3.924, 15.712], [7.469, 10.077, 14.806], [9.004, 0.294, 15.499], [3.527, 0.911, 14.222], [5.159, 5.598, 16.606], [1.67, 6.792, 14.062], [5.665, 7.695, 18.017], [0.269, 1.128, 17.542], [0.735, 3.932, 18.247], [8.041, 5.374, 16.583], [6.016, 0.531, 15.115], [8.145, 6.224, 10.49], [2.489, 9.907, 14.56], [2.692, 0.312, 18.288], [9.364, 7.387, 16.219], [8.099, 7.653, 11.598], [3.762, 4.508, 15.983], [4.648, 1.8, 15.255]]}, "structure_after_r2SCAN": {"cell_angstrom": [10.5, 10.5, 29.0], "elements": "O O Si O O O O Si Si O O Si O O O Si O O Si Si Si O O Si O O O Si O O Si Si O O O O O Si Si O O O Si Si O O Si O O Si O O O O O O O O O Si O Si Si O O O O Si Si O O Si Hf O O O Hf Hf O O O Hf O Hf O Hf Hf O O Hf Hf O O O O Hf O O O O Hf Hf O Hf Hf O O O O O O O O O Hf Hf Hf Hf O O O O O Hf O O Hf O O O O Hf O O O Hf Hf O O O Hf O O O Y O O O O O Ti O O O Ti O O O O O Ti Ti O Y O Ti Ti", "tags": "10001011101011000110110111110011001110110101000100010101111001010000100011221212111121222222212221121212211211221112122212211111111212221122122111111111111111111111111", "positions_angstrom": [[0.317, 3.338, 10.859], [0.514, 7.755, 8.002], [7.578, 5.099, 6.041], [5.448, 2.96, 7.395], [0.611, 1.71, 12.508], [6.96, 9.418, 5.824], [-0.663, 6.598, 14.429], [9.992, 2.964, 12.259], [2.906, 0.367, 9.542], [1.35, 4.02, 5.456], [7.512, 9.825, 13.117], [0.034, 3.964, 6.441], [1.564, 1.102, 10.092], [5.979, 3.534, 15.835], [3.249, 5.728, 5.687], [6.077, 6.374, 8.294], [7.47, 6.648, 5.467], [9.668, 6.287, 9.541], [1.508, 2.25, 11.193], [3.808, 7.034, 6.451], [7.302, 3.13, 11.245], [7.979, 4.597, 11.128], [5.039, 7.69, 5.622], [7.323, 9.159, 11.645], [1.344, 6.639, 12.042], [7.866, 10.118, 10.439], [7.402, 2.18, 9.919], [2.578, 6.423, 10.996], [6.71, 7.757, 7.728], [0.316, 5.029, 7.632], [7.865, 0.738, 9.27], [4.154, 9.008, 11.704], [4.504, 6.445, 7.825], [2.979, 3.756, 7.528], [-0.274, 4.223, 13.185], [3.824, 9.053, 13.288], [3.008, 2.8, 11.481], [4.164, 3.02, 8.352], [-0.513, 4.932, 14.629], [0.801, 9.227, 13.422], [4.05, 3.232, 5.204], [1.887, 6.051, 9.558], [5.555, 2.891, 5.788], [9.507, 1.132, 15.885], [9.461, 0.794, 8.635], [3.743, 1.508, 8.76], [9.966, 0.881, 7.105], [5.751, 8.84, 11.442], [0.534, 10.145, 6.793], [2.902, 4.169, 5.936], [2.411, 9.718, 8.532], [6.438, 6.35, 9.848], [6.595, 4.036, 5.276], [8.445, 2.45, 12.246], [0.008, 2.388, 6.828], [1.965, 9.879, 15.731], [2.098, 6.884, 14.759], [3.637, 5.3, 11.529], [3.41, 7.792, 10.914], [0.559, 6.25, 8.643], [9.084, 4.483, 5.875], [7.232, 4.569, 16.024], [1.488, 8.949, 7.446], [4.545, 3.908, 9.613], [8.576, 0.774, 6.295], [6.12, 1.372, 5.613], [6.996, 5.216, 7.576], [7.029, 0.372, 6.55], [4.252, 3.838, 11.198], [2.605, 8.134, 6.56], [6.599, 0.377, 8.174], [6.583, 7.89, 6.103], [1.107, 3.147, 17.355], [1.853, 9.941, 19.555], [5.373, 6.474, 23.284], [0.454, 1.226, 21.478], [3.435, 4.751, 19.221], [1.565, 9.972, 21.76], [1.939, 3.16, 19.274], [8.231, 4.724, 21.28], [7.634, 4.178, 17.555], [0.626, 6.419, 18.143], [7.208, 1.196, 17.722], [8.722, 4.538, 19.265], [2.931, 2.976, 23.248], [0.776, 9.855, 17.619], [-1.022, 1.222, 22.865], [2.984, 1.226, 21.284], [8.179, 2.975, 23.239], [1.568, 2.975, 21.769], [6.815, 6.473, 21.756], [8.178, 6.478, 23.235], [5.374, 9.968, 23.284], [3.004, 3.222, 16.318], [0.122, 2.974, 23.292], [4.229, 1.22, 22.869], [2.981, 4.722, 21.285], [-0.818, 9.967, 18.956], [-0.876, 10.022, 16.135], [5.7, 4.721, 21.477], [3.254, 8.332, 19.2], [4.228, 8.22, 22.862], [3.727, 4.251, 14.178], [4.229, 4.722, 22.87], [6.817, 2.972, 21.762], [7.098, 6.483, 19.452], [1.886, 6.477, 19.702], [0.451, 4.724, 21.479], [5.093, 4.758, 18.026], [7.194, 8.307, 17.652], [8.228, 8.222, 21.273], [5.701, 1.222, 21.475], [-0.741, 7.766, 17.391], [1.881, 8.138, 17.668], [5.892, 2.872, 17.988], [-1.024, 4.723, 22.868], [5.946, 10.075, 17.924], [1.565, 6.475, 21.762], [0.12, 6.476, 23.286], [8.232, 1.227, 21.277], [6.379, 9.751, 15.794], [2.979, 8.221, 21.278], [5.374, 2.97, 23.288], [3.238, 1.232, 19.105], [7.113, 2.959, 19.652], [-0.841, 2.872, 19.696], [8.628, 1.27, 19.19], [4.364, 6.664, 19.361], [4.407, 2.876, 19.447], [0.407, 1.596, 15.138], [4.667, 1.206, 17.496], [-1.024, 8.223, 22.86], [7.154, 9.927, 19.626], [0.448, 8.224, 21.468], [2.931, 9.971, 23.235], [6.815, 9.972, 21.754], [5.729, 6.668, 17.823], [4.429, 10.038, 19.398], [5.699, 8.222, 21.467], [0.123, 9.97, 23.284], [8.52, 8.15, 19.184], [8.18, 9.974, 23.23], [2.929, 6.476, 23.24], [-0.822, 6.461, 19.577], [3.612, 8.411, 15.41], [5.737, 3.347, 11.761], [3.71, 10.324, 10.83], [2.263, 5.172, 17.532], [8.539, 4.38, 15.096], [0.776, 4.557, 15.538], [6.829, 10.956, 14.443], [8.217, 1.499, 15.022], [2.985, 1.433, 14.146], [4.207, 6.305, 16.055], [0.862, 7.457, 13.559], [4.614, 8.444, 17.478], [-0.74, 1.867, 17.322], [-0.235, 4.624, 17.892], [6.967, 6.19, 16.07], [5.511, 1.531, 14.153], [8.15, 6.28, 10.504], [1.529, 10.894, 14.274], [1.75, 1.148, 17.695], [8.326, 8.148, 15.768], [8.147, 7.738, 11.613], [2.888, 5.188, 15.595], [4.162, 2.672, 14.912]]}, "run_times": ["melt and quench of 2 cells with the learned potential PET-MAD, 64 runs (167 atoms): 3,027 to 7,310 s each on 4 vCPUs (AMD EPYC, Intel Xeon).", "r²SCAN relaxation, 128 runs (167 atoms): 113 to 884 s each on 16 vCPUs (AMD EPYC, Intel Xeon).", "HSE06 single point, 4 runs (167 atoms): 478 to 940 s each on 16 vCPUs (AMD EPYC, Intel Xeon)."]}